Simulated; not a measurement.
{"material": "amorphous Zr₁O₁.₄₅N₀.₃₆ on monolayer WSe₂", "family": "amorphous insulators on monolayer channels", "design": {"channel": "WSe2", "host": "Zr", "guest": "Zr", "share": 0.5, "nitrogen": 0.2}, "what": "one periodic stack of amorphous Zr₁O₁.₄₅N₀.₃₆ and monolayer WSe₂, with two interfaces", "formula": "W12Zr42H8N16O64Se24", "method": "A stack is periodic, with one perfect trigonal prismatic sheet of 12 formula units between the two faces of a film of the insulator. The film was melted and quenched alone by the learned potential PET-MAD, with every mass set to 25 u, and four hydrogens on each face, which extra anions balance (two H₂O in an oxide). Restraints kept it within 21 Å, the anions apart, and each hydrogen on an anion near its face. That potential, with D3's dispersion, laid the sheet on the film and set the stack's height. Then r²SCAN+rVV10 relaxed its atoms for up to about eight steps at Γ, and r²SCAN at one other k-point lined up the sheet and the film's middle by the potentials at their atoms. The insulator's edges are medians over 6 cells of the glass alone, which PET-MAD quenched and r²SCAN relaxed. They are from PBE0 with 1/ε∞ of exact exchange, in one snapshot of PET-MAD's zero-point and 300 K vibrations. The sheet is cut from the 2H crystal, as r²SCAN+rVV10 relaxes that. Its edges are the free sheet's in HSE06, each moved as spin–orbit coupling moves r²SCAN's. The code is our DFT code, but for the crystal, the spin–orbit shifts and the glass's ε∞, which are VASP's.", "check_against_measurements": {"summary": "This method failed its check, against 20 barriers for holes by photoemission on MoS₂ and WS₂ of one or more layers. A change of insulator was 1.31 eV off (root mean square), where 0.5 was allowed and predicting no change gives 1.28. The values were 1.0 eV off, and the worst, one each of TiO₂ and ZnO, 2.5 eV. Three changes of channel on silica were 0.95 eV off, against 0.57. Six conduction edges by internal photoemission were from 0.4 eV too low to 1.4 eV too high. These figures are from before hydrogen was tethered to the anions in the melt. The channel's gap, which the barrier for electrons subtracts, is unchecked, as are the density, the permittivity and the bonds.", "properties": {}}, "caveats": ["The barriers rest on the dipoles of the film's faces, which the potential and the assumed amount of hydrogen set, and the standard errors leave that out. The potential feels no long-range field, and nothing keeps a film unpolarised. So a stack's barriers are for the film's middle, between faces whose own can differ by 2 eV. An insulator that is grown on a sheet may meet it quite differently, and its screening of the sheet's gap isn't included.", "A stack has a gap if r²SCAN gives it over 0.3 eV at its one k-point. The others are averaged in, and the mean is unsound if they are the majority.", "By our own rule, a cell is partly crystallised if its cations' strongest Bragg peak is over half a perfect crystal's. Glassy ones have 0.15 to 0.4 of it, and some lie between.", "The hybrid's gaps of these glasses can miss those of real films by about 2 eV either way. Silica's is 9.9 eV against a measured 8.9 (Afanas'ev and Stesmans, 2000).", "The quick quench leaves defects in some films, such as molecules of water, or silicon with under four anions."], "this_stack": {"electron_barrier_ev": 0.802, "hole_barrier_ev": 1.574, "r2scan_gap_at_one_k_point_ev": 2.284}, "mean_of_all_stacks": {"electron_barrier_ev": 0.966, "hole_barrier_ev": 1.41, "percent_with_a_gap": 100.0}, "partly_crystallised": false, "strongest_bragg_peak_of_the_cations": 0.274, "closest_pair_across_without_hydrogen": {"atoms": "Se–O", "angstrom": 3.02}, "hydrogens_on_no_anion": 0, "oxygens_with_two_or_more_hydrogens": 0, "quench_ps": 13.8, "structure_from_learned_potential": {"lattice_angstrom": [[11.424, 0.0, 0.0], [-5.712, 9.894, 0.0], [0.0, 0.0, 25.392]], "sites_fractional": [["W", 0.1549, 0.6545, 0.072], ["Se", 0.8219, 0.3217, 0.0062], ["Se", 0.8233, 0.3216, 0.1376], ["W", 0.3226, 0.9892, 0.0726], ["Se", 0.9889, 0.6558, 0.0069], ["Se", 0.9895, 0.654, 0.1383], ["W", 0.1571, 0.1549, 0.0724], ["Se", 0.8223, 0.8204, 0.009], ["Se", 0.8219, 0.8218, 0.1387], ["W", 0.3229, 0.4877, 0.0717], ["Se", 0.9893, 0.1534, 0.0067], ["Se", 0.9889, 0.1552, 0.1363], ["W", 0.4905, 0.8219, 0.0725], ["Se", 0.1563, 0.4886, 0.0061], ["Se", 0.155, 0.4869, 0.1362], ["W", 0.4896, 0.3219, 0.0726], ["Se", 0.1554, 0.9874, 0.0071], ["Se", 0.1566, 0.9891, 0.1386], ["W", 0.6551, 0.6536, 0.0733], ["Se", 0.3232, 0.3209, 0.0066], ["Se", 0.3226, 0.3222, 0.1379], ["W", 0.8214, 0.9879, 0.0726], ["Se", 0.4908, 0.6555, 0.007], ["Se", 0.4875, 0.6534, 0.1378], ["W", 0.6562, 0.1551, 0.0722], ["Se", 0.3234, 0.8223, 0.0072], ["Se", 0.3224, 0.8208, 0.1372], ["W", 0.8227, 0.4883, 0.0725], ["Se", 0.4892, 0.1551, 0.007], ["Se", 0.49, 0.1554, 0.138], ["W", 0.99, 0.8215, 0.0734], ["Se", 0.6561, 0.4887, 0.0071], ["Se", 0.6561, 0.4875, 0.1386], ["W", 0.9885, 0.3215, 0.0712], ["Se", 0.6563, 0.9882, 0.0067], ["Se", 0.6559, 0.9889, 0.1381], ["O", 0.4455, 0.7745, 0.7346], ["N", 0.1234, 0.8237, 0.3759], ["N", 0.7214, 0.6875, 0.3287], ["Zr", 0.8434, 0.605, 0.4748], ["O", 0.6422, 0.3542, 0.3049], ["O", 0.4823, 0.6778, 0.3441], ["Zr", 0.1421, 0.658, 0.403], ["Zr", 0.0497, 0.0841, 0.3058], ["Zr", 0.4842, 0.4237, 0.797], ["O", 0.2244, 0.7819, 0.5544], ["O", 0.075, 0.8973, 0.6067], ["Zr", 0.8757, 0.0011, 0.827], ["O", 0.0232, 0.8855, 0.293], ["N", 0.2766, 0.6725, 0.4641], ["O", 0.6946, 0.8782, 0.4131], ["Zr", 0.0908, 0.5743, 0.6857], ["N", 0.9225, 0.1166, 0.5684], ["Zr", 0.667, 0.9909, 0.7297], ["Zr", 0.765, 0.3749, 0.3613], ["Zr", 0.5651, 0.6258, 0.5535], ["O", 0.5867, 0.9478, 0.3473], ["O", 0.0538, 0.0692, 0.6952], ["O", 0.0522, 0.7079, 0.467], ["O", 0.243, 0.1291, 0.2935], ["Zr", 0.4761, 0.1825, 0.718], ["O", 0.9358, 0.8509, 0.7757], ["N", 0.52, 0.0407, 0.7429], ["Zr", 0.877, 0.7097, 0.6208], ["O", 0.6693, 0.5673, 0.8193], ["O", 0.2879, 0.0201, 0.6923], ["Zr", 0.6672, 0.8289, 0.3107], ["N", 0.8697, 0.8614, 0.88], ["N", 0.5067, 0.5566, 0.7381], ["O", 0.0499, 0.4961, 0.6034], ["O", 0.0611, 0.1222, 0.796], ["O", 0.3701, 0.4945, 0.8269], ["O", 0.4827, 0.9373, 0.4603], ["Zr", 0.5726, 0.5583, 0.3826], ["Zr", 0.0818, 0.5905, 0.5335], ["O", 0.3734, 0.0927, 0.3688], ["O", 0.274, 0.0348, 0.4766], ["O", 0.3066, 0.87, 0.2635], ["Zr", 0.7646, 0.0978, 0.3778], ["O", 0.5432, 0.7943, 0.2506], ["N", 0.4889, 0.9449, 0.5974], ["Zr", 0.4158, 0.8113, 0.5294], ["Zr", 0.9293, 0.2877, 0.617], ["Zr", 0.9133, 0.7301, 0.346], ["O", 0.092, 0.3949, 0.5151], ["O", 0.1364, 0.4847, 0.3863], ["Zr", 0.0115, 0.2207, 0.7266], ["O", 0.3188, 0.7705, 0.3605], ["Zr", 0.0954, 0.9149, 0.442], ["O", 0.3588, 0.107, 0.5784], ["N", 0.2034, 0.544, 0.2696], ["Zr", 0.3495, 0.2241, 0.5171], ["N", 0.4882, 0.6135, 0.4465], ["N", 0.6724, 0.205, 0.4132], ["O", 0.978, 0.6541, 0.6682], ["O", 0.703, 0.8689, 0.7808], ["O", 0.9255, 0.6273, 0.5538], ["O", 0.0988, 0.2737, 0.6398], ["O", 0.4388, 0.2747, 0.4421], ["O", 0.9386, 0.5666, 0.3584], ["O", 0.8897, 0.4479, 0.4799], ["N", 0.63, 0.8402, 0.5335], ["Zr", 0.7669, 0.2523, 0.4896], ["O", 0.1724, 0.3746, 0.7522], ["O", 0.2715, 0.5453, 0.6722], ["O", 0.9842, 0.9895, 0.4844], ["O", 0.2264, 0.2865, 0.4585], ["N", 0.2658, 0.7782, 0.6653], ["N", 0.8659, 0.2772, 0.3361], ["O", 0.3481, 0.2068, 0.7726], ["O", 0.1945, 0.9007, 0.786], ["O", 0.8146, 0.1143, 0.6667], ["Zr", 0.2998, 0.5055, 0.4824], ["O", 0.7067, 0.4984, 0.4154], ["O", 0.5922, 0.3807, 0.7379], ["Zr", 0.2576, 0.9156, 0.6157], ["Zr", 0.0365, 0.0569, 0.6146], ["Zr", 0.7169, 0.7022, 0.7638], ["O", 0.8823, 0.7729, 0.4241], ["Zr", 0.3667, 0.723, 0.2884], ["Zr", 0.4722, 0.1059, 0.4357], ["Zr", 0.0359, 0.1934, 0.5009], ["O", 0.1765, 0.1851, 0.5559], ["O", 0.0476, 0.2303, 0.2569], ["Zr", 0.5592, 0.1517, 0.5882], ["Zr", 0.2957, 0.2347, 0.3838], ["O", 0.8328, 0.0914, 0.8845], ["Zr", 0.78, 0.8676, 0.4781], ["O", 0.1094, 0.0439, 0.3837], ["O", 0.4094, 0.4239, 0.5406], ["N", 0.7556, 0.2061, 0.5689], ["O", 0.5624, 0.2104, 0.5097], ["O", 0.4992, 0.6014, 0.6308], ["Zr", 0.5769, 0.4829, 0.6709], ["Zr", 0.4723, 0.7808, 0.4108], ["O", 0.1354, 0.2587, 0.3503], ["Zr", 0.7247, 0.9794, 0.5974], ["Zr", 0.0723, 0.3797, 0.3208], ["Zr", 0.2319, 0.9561, 0.318], ["Zr", 0.4284, 0.7413, 0.6527], ["O", 0.5773, 0.2669, 0.6491], ["Zr", 0.3146, 0.8591, 0.741], ["O", 0.8376, 0.1273, 0.7702], ["O", 0.6805, 0.5578, 0.5981], ["Zr", 0.2906, 0.4228, 0.6158], ["O", 0.7576, 0.6625, 0.6911], ["O", 0.8468, 0.0059, 0.3235], ["O", 0.7382, 0.6846, 0.5077], ["O", 0.3787, 0.3414, 0.6527], ["O", 0.9629, 0.3682, 0.6937], ["Zr", 0.3242, 0.5603, 0.7624], ["Zr", 0.1596, 0.0409, 0.7571], ["O", 0.8442, 0.8795, 0.6106], ["O", 0.1881, 0.6422, 0.7576], ["O", 0.6312, 0.8679, 0.6644], ["O", 0.8559, 0.1437, 0.4572], ["N", 0.358, 0.6183, 0.5576], ["O", 0.4318, 0.3998, 0.3472], ["H", 0.3085, 0.8831, 0.2256], ["H", 0.1973, 0.509, 0.232], ["H", 0.0073, 0.2162, 0.2222], ["H", 0.558, 0.354, 0.3016], ["H", 0.8206, 0.1671, 0.8777], ["H", 0.9803, 0.8086, 0.7935], ["H", 0.8829, 0.7806, 0.8771], ["H", 0.8319, 0.8586, 0.9164]]}, "structure_after_r2scan": {"lattice_angstrom": [[11.424, 0.0, 0.0], [-5.712, 9.894, 0.0], [0.0, 0.0, 25.392]], "sites_fractional": [["W", 0.1427, 0.5923, 0.0771], ["Se", 0.8095, 0.2597, 0.0108], ["Se", 0.8094, 0.258, 0.1426], ["W", 0.3093, 0.925, 0.0774], ["Se", 0.976, 0.5923, 0.0116], ["Se", 0.9763, 0.592, 0.1434], ["W", 0.1431, 0.092, 0.0769], ["Se", 0.8092, 0.7565, 0.0116], ["Se", 0.8088, 0.7592, 0.143], ["W", 0.3098, 0.4254, 0.0766], ["Se", 0.977, 0.0919, 0.0105], ["Se", 0.9749, 0.0903, 0.1419], ["W", 0.4771, 0.759, 0.0767], ["Se", 0.1426, 0.4258, 0.0109], ["Se", 0.1422, 0.4243, 0.1416], ["W", 0.4755, 0.2588, 0.0774], ["Se", 0.1426, 0.9247, 0.0115], ["Se", 0.1431, 0.9258, 0.1433], ["W", 0.6421, 0.5914, 0.0775], ["Se", 0.3096, 0.2585, 0.0111], ["Se", 0.3088, 0.2593, 0.1431], ["W", 0.8093, 0.925, 0.076], ["Se", 0.4769, 0.5922, 0.011], ["Se", 0.4754, 0.5919, 0.1428], ["W", 0.6431, 0.0923, 0.0763], ["Se", 0.3095, 0.7589, 0.0114], ["Se", 0.3109, 0.7578, 0.143], ["W", 0.8094, 0.4256, 0.0774], ["Se", 0.475, 0.092, 0.0114], ["Se", 0.4772, 0.0923, 0.1428], ["W", 0.9763, 0.7586, 0.0776], ["Se", 0.6424, 0.425, 0.0117], ["Se", 0.6424, 0.4252, 0.1434], ["W", 0.9755, 0.2579, 0.0763], ["Se", 0.6427, 0.9255, 0.0102], ["Se", 0.6444, 0.9269, 0.1417], ["O", 0.4508, 0.7954, 0.7337], ["N", 0.1295, 0.8416, 0.3735], ["N", 0.7276, 0.7023, 0.3285], ["Zr", 0.8505, 0.6227, 0.4735], ["O", 0.6507, 0.3767, 0.3019], ["O", 0.489, 0.6935, 0.3432], ["Zr", 0.1476, 0.6746, 0.4011], ["Zr", 0.0545, 0.1023, 0.3037], ["Zr", 0.4884, 0.4444, 0.7952], ["O", 0.2282, 0.7989, 0.5532], ["O", 0.0788, 0.9153, 0.6052], ["Zr", 0.8795, 0.0225, 0.827], ["O", 0.0275, 0.9032, 0.2907], ["N", 0.2827, 0.6914, 0.4622], ["O", 0.6986, 0.893, 0.4113], ["Zr", 0.0949, 0.5921, 0.6844], ["N", 0.9245, 0.1325, 0.5668], ["Zr", 0.6705, 0.0091, 0.7287], ["Zr", 0.7693, 0.3922, 0.3592], ["Zr", 0.5664, 0.6395, 0.5506], ["O", 0.5904, 0.9613, 0.3453], ["O", 0.0584, 0.0882, 0.6941], ["O", 0.0595, 0.7262, 0.4651], ["O", 0.2472, 0.1476, 0.291], ["Zr", 0.4794, 0.2024, 0.7158], ["O", 0.9393, 0.8713, 0.7759], ["N", 0.5234, 0.0602, 0.74], ["Zr", 0.8802, 0.7267, 0.6185], ["O", 0.6729, 0.5887, 0.8168], ["O", 0.2907, 0.0375, 0.6911], ["Zr", 0.6737, 0.8434, 0.3095], ["N", 0.8621, 0.8789, 0.8812], ["N", 0.5102, 0.5766, 0.7359], ["O", 0.0539, 0.5132, 0.6022], ["O", 0.0645, 0.1413, 0.7948], ["O", 0.3733, 0.5143, 0.8253], ["O", 0.4884, 0.9545, 0.4584], ["Zr", 0.5778, 0.5726, 0.3817], ["Zr", 0.0878, 0.606, 0.5321], ["O", 0.3767, 0.1096, 0.3671], ["O", 0.2778, 0.0518, 0.4744], ["O", 0.3264, 0.8983, 0.263], ["Zr", 0.7664, 0.1119, 0.3767], ["O", 0.5475, 0.8042, 0.2492], ["N", 0.4945, 0.9595, 0.5966], ["Zr", 0.4185, 0.8274, 0.5279], ["Zr", 0.9314, 0.3045, 0.616], ["Zr", 0.921, 0.7473, 0.3432], ["O", 0.0967, 0.4101, 0.5142], ["O", 0.1383, 0.4952, 0.3896], ["Zr", 0.0151, 0.239, 0.7252], ["O", 0.323, 0.7825, 0.3587], ["Zr", 0.0992, 0.9314, 0.4399], ["O", 0.3639, 0.1237, 0.5768], ["N", 0.2061, 0.5606, 0.2706], ["Zr", 0.3526, 0.24, 0.5156], ["N", 0.4917, 0.6279, 0.4454], ["N", 0.6767, 0.2231, 0.4109], ["O", 0.9838, 0.6728, 0.6655], ["O", 0.7071, 0.8885, 0.7802], ["O", 0.9304, 0.6455, 0.5517], ["O", 0.1006, 0.2905, 0.6384], ["O", 0.4444, 0.292, 0.4411], ["O", 0.946, 0.5825, 0.3561], ["O", 0.8976, 0.4657, 0.4794], ["N", 0.6319, 0.8543, 0.5323], ["Zr", 0.7706, 0.27, 0.4878], ["O", 0.1765, 0.3944, 0.7499], ["O", 0.2754, 0.5647, 0.6703], ["O", 0.9875, 0.0053, 0.4819], ["O", 0.2291, 0.3014, 0.4563], ["N", 0.271, 0.7967, 0.6642], ["N", 0.8687, 0.2918, 0.3353], ["O", 0.3528, 0.2259, 0.7713], ["O", 0.1998, 0.921, 0.7854], ["O", 0.8176, 0.1318, 0.6655], ["Zr", 0.2997, 0.5196, 0.4786], ["O", 0.7122, 0.5126, 0.4146], ["O", 0.5943, 0.4005, 0.7354], ["Zr", 0.2602, 0.9321, 0.6144], ["Zr", 0.0396, 0.0738, 0.6136], ["Zr", 0.7196, 0.7224, 0.7612], ["O", 0.8884, 0.7888, 0.4223], ["Zr", 0.3733, 0.7393, 0.2864], ["Zr", 0.4766, 0.1227, 0.4339], ["Zr", 0.0391, 0.2084, 0.4998], ["O", 0.1783, 0.1989, 0.5541], ["O", 0.0366, 0.2445, 0.2563], ["Zr", 0.5638, 0.1672, 0.5869], ["Zr", 0.3005, 0.2513, 0.3823], ["O", 0.8404, 0.1145, 0.8844], ["Zr", 0.7835, 0.8828, 0.4765], ["O", 0.1138, 0.0607, 0.3811], ["O", 0.4102, 0.4388, 0.5385], ["N", 0.76, 0.2221, 0.5669], ["O", 0.5672, 0.2242, 0.5079], ["O", 0.5021, 0.6203, 0.628], ["Zr", 0.5787, 0.5017, 0.6686], ["Zr", 0.4765, 0.7963, 0.4094], ["O", 0.1443, 0.2779, 0.3474], ["Zr", 0.7266, 0.9937, 0.5962], ["Zr", 0.0753, 0.397, 0.322], ["Zr", 0.2376, 0.9754, 0.3149], ["Zr", 0.4347, 0.7612, 0.6518], ["O", 0.5806, 0.2855, 0.6466], ["Zr", 0.3181, 0.8786, 0.7398], ["O", 0.8416, 0.1455, 0.7692], ["O", 0.6823, 0.5744, 0.5957], ["Zr", 0.2919, 0.4419, 0.6137], ["O", 0.762, 0.6791, 0.689], ["O", 0.8514, 0.0224, 0.3222], ["O", 0.7419, 0.7003, 0.5058], ["O", 0.3803, 0.3606, 0.6508], ["O", 0.9658, 0.3864, 0.6924], ["Zr", 0.3275, 0.5799, 0.7612], ["Zr", 0.1639, 0.0602, 0.7565], ["O", 0.848, 0.8963, 0.6088], ["O", 0.1916, 0.6615, 0.7561], ["O", 0.638, 0.8843, 0.6641], ["O", 0.8586, 0.1601, 0.4556], ["N", 0.357, 0.6329, 0.5552], ["O", 0.4371, 0.415, 0.3459], ["H", 0.362, 0.942, 0.2293], ["H", 0.1937, 0.5182, 0.234], ["H", 0.9545, 0.2166, 0.2367], ["H", 0.5638, 0.3707, 0.2977], ["H", 0.8396, 0.1978, 0.8812], ["H", 0.9804, 0.8269, 0.7945], ["H", 0.8634, 0.7911, 0.879], ["H", 0.8159, 0.8768, 0.9157]]}, "definitions": "The barrier for holes is the channel's valence edge less the insulator's, and that for electrons is the insulator's conduction edge less the channel's. By our own rule, the glass's valence edge passes over one filled level for every 20 anions, which in oxides usually puts it 0.2 to 0.7 eV under the highest, and with nitrogen can put it further. Its conduction edge passes over up to as many empty levels that are spread over fewer than ten atoms.", "run_times": ["r²SCAN and HSE06 on the channel in our DFT code, 2 runs (3 to 12 atoms): 24 to 45 s each on 16 vCPUs (AMD EPYC, Intel Xeon).", "melt, quench and vibrations of the glass with PET-MAD, 6 runs (101 atoms): 2,112 to 2,162 s each on 4 vCPUs (AMD EPYC).", "r²SCAN relaxation of the glass in our DFT code, 6 runs (101 atoms): 88 to 740 s each on 16 vCPUs (AMD EPYC).", "levels of the glass in our DFT code, once with HSE06 and twice with dielectric-dependent PBE0, 6 runs (101 atoms): 194 to 850 s each on 16 vCPUs (AMD EPYC, Intel Xeon).", "melt and quench of the film with PET-MAD, 16 runs (130 atoms): 825 to 1,561 s each on 4 vCPUs (Intel Xeon).", "relaxation of the sheet on the film with PET-MAD and D3, 16 runs (166 atoms): 211 to 730 s each on 4 vCPUs (AMD EPYC, Intel Xeon).", "r²SCAN+rVV10 relaxation of the stack in our DFT code, 16 runs (166 atoms): 84 to 163 s each on 16 vCPUs (AMD EPYC)."]}